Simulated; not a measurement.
{"formula": "NiC8H12S4", "space_group": "P-1", "property": "Bader charges", "method": {"name": "r²SCAN+rVV10, with Bader's analysis of the density", "program": "our DFT code", "known_error": "In our tests on over 100 crystals, our DFT code's and VASP's mean charges of an element differed by 0.01 e in the median, and by about 0.3 e at most, in perchlorates, where our DFT code's match a calculation with all the electrons."}, "notes": ["Sites are numbered by element in the order of the structure's list, and are given only where an element's atoms differ by 0.05 e or more.", "A Bader charge is not an oxidation state: in a salt it's usually smaller, and in an alloy it also counts how the atoms share the space.", "Our own script averages the atoms' charges, and gives any maximum of the density on a bond between two like atoms of a non-metal or metalloid to those atoms."], "caution": "The crystal's structure or ground state is in some doubt; see the notes after the results.", "structure": {"cell": {"a": 6.93, "b": 7.078, "c": 7.271, "alpha": 115.79, "beta": 117.19, "gamma": 93}, "sites": [["Ni", "1a", 0, 0, 0], ["C", "2i", 0.108, 0.2447, 0.7846], ["C", "2i", 0.1121, 0.7536, 0.2725], ["C", "2i", 0.2315, 0.3469, 0.7113], ["C", "2i", 0.2371, 0.647, 0.408], ["H", "2i", 0.1336, 0.2718, 0.5146], ["H", "2i", 0.1375, 0.4735, 0.3136], ["H", "2i", 0.2526, 0.524, 0.7914], ["H", "2i", 0.2632, 0.7297, 0.5884], ["H", "2i", 0.3995, 0.3248, 0.767], ["H", "2i", 0.4038, 0.6539, 0.429], ["S", "2i", 0.2403, 0.1227, 0.9431], ["S", "2i", 0.2418, 0.8786, 0.1864]], "relaxed_in": "r²SCAN+rVV10", "starting_structure": "a measured one from the Crystallography Open Database"}, "values": {"mean_charges_e": {"Ni": 0.54, "C": -0.12, "H": 0.05, "S": -0.04}, "charges_of_unlike_sites_e": {"C1": -0.21, "C2": -0.21, "C3": -0.03, "C4": -0.02}, "mean_basin_volumes_Å3": {"Ni": 13.5, "C": 10.0, "H": 6.3, "S": 25.5}}, "ground_state": {"method": "r²SCAN+rVV10", "program": "our DFT code", "energy_above_hull_meV_per_atom": 99, "magnetic_order": "none"}, "notes_on_the_results": {"notes": ["The remaining notes are on the crystal's structure and ground state.", "Its volume ends 6% smaller than in the measured structure from which it began. The calculation leaves out thermal and zero-point expansion.", "In r²SCAN+rVV10, a gap as narrow as this crystal's is often half the real one, or less."]}, "run_times": {"this_property": ["Our DFT code, r²SCAN+rVV10 single point with Bader charges (25 atoms, 150 k-points): 21 s on 16 vCPUs (AMD EPYC)."]}}